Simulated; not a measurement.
{"formula": "Mn2Pd3Pt4", "space_group": "C2/m", "property": "magnetocrystalline anisotropy and orbital moments", "method": {"name": "r²SCAN with spin–orbit coupling, in the projected form, by second variation, summed by tetrahedra", "program": "dft", "known_error": "On 20 ferromagnetic metals in our tests, given their measured structures and orders, it had the measured easy direction for 16 and the anisotropy constant within a factor of two for 10, but another order can reverse its sign. r²SCAN has no unique form for spins that can tilt. On 60 random magnets with small cells, in the DFT code but with smearing, older PAW data and coarser k-meshes, the spin–orbit part in its multicollinear form, which we trust less, differed from the projected form's by a median of 21%, and had the other sign for 6. In the projected form, second variation came within 10% of self-consistent runs for 56 of the 58 of those that had both."}, "notes": ["In the calculated order, spins are opposed in all of the Mn–Mn pairs at 3.86 Å and in none at 3.93 Å. The real crystal's pattern can be another.", "With so heavy an element, second variation can be a third off a self-consistent result.", "The anisotropy is for 0 K, and includes the dipolar energy. We haven't tested the orbital moments against measurements.", "An element's sites are numbered as they come in the structure.", "The remaining notes are on the crystal's structure and ground state.", "A non-collinear magnetic order, of which none was calculated, may be lower.", "r²SCAN can give a metal moments that are too large, or that the real one lacks, and can choose the wrong order."], "structure": {"cell": {"a": 8.748, "b": 3.931, "c": 8.267, "beta": 108.74}, "sites": [["Mn", "4i", 0.335, 0, 0.7789], ["Pd", "2a", 0, 0, 0], ["Pd", "4i", 0.3325, 0, 0.4474], ["Pt", "4i", 0.0039, 0, 0.6693], ["Pt", "4i", 0.3324, 0, 0.1094]], "relaxed_in": "r²SCAN", "starting_structure": "a calculated one from the Alexandria database"}, "values": {"anisotropy_constant_MJ_per_m3": 3.46, "anisotropy_energy_meV_per_magnetic_atom": 1.5, "easy_axis": "[−0.03 0 1]", "hard_axis": "[1 0 0.37]", "direction_is_clear_of_the_k_point_error": true, "orbital_moments_μB": {"spins along [−0.03 0 1]": {"Mn": 0.03, "Pd2": 0.009, "Pt1": -0.004, "Pt2": -0.025}, "spins along b": {"Mn": 0.033, "Pd2": -0.001, "Pt1": -0.011, "Pt2": -0.004}}}, "ground_state": {"method": "r²SCAN", "program": "dft", "energy_above_hull_meV_per_atom": 25, "magnetic_order": "antiferromagnetic"}, "notes_on_the_results": {"notes": ["Spin–orbit coupling is added to the collinear state by second variation. In r²SCAN the spin moments within atomic spheres are Mn ±4.10, Pd2 ±0.05, Pt1 ±0.07, Pt2 ±0.03 μB.", "The easiest direction is [−0.03 0 1]. Spins along b cost 1.45 meV per magnetic atom more, and along [1 0 0.37], the hardest, 2.87. The barrier between the first two is K = 3.46 MJ/m³, to within about 0.23 from the k-points and how they are summed.", "In meV per magnetic atom, the energy along b less that along [−0.03 0 1] is made of +1.34 from spin–orbit coupling in second variation with smearing, +0.20 from removing the smearing and −0.08 from the dipolar fields between the atoms (without a sample's shape). Half the change in each element's spin–orbit energy is Mn −0.03, Pd +0.18, Pt +0.83. That splits what two elements cause together equally between them, and would add up to the first part if second order were exact.", "Orbital moments are means over a site's atoms, projected on orthogonalised (Löwdin) atomic orbitals, in second variation, and positive where parallel to the atom's spin.", "The dipolar part is summed over the spin density of the run without spin–orbit coupling. It leaves out each atom's field on itself, taking an atom to be all the points that lie nearest to it.", "In its projected form, r²SCAN sees the spin density only along the direction that is being tested, so a tilt of the spins away from that direction has no exchange field.", "The finest k-mesh has 8,100 points. The directions' energies are summed on it by tetrahedra, which have no smearing but converge more slowly with the k-mesh. The density, the spin and orbital moments and the elements' shares have a Gaussian smearing of 0.1 eV. The PAW data and the cutoff, of 627 eV, are the defaults of the DFT code."]}, "run_times": {"this_property": ["r²SCAN single point (9 atoms, 300 k-points, spin-polarised): 83 s on 8 vCPUs (Intel Xeon).", "NumPy and SciPy, dipolar sum over the spin density: 10 s on 8 vCPUs (Intel Xeon).", "r²SCAN single point with force-theorem magnetic anisotropy, continued from the converged state, 2 runs (9 atoms, 300 k-points, spin-polarised): 19 min (2,400-point k-mesh for the non-self-consistent bands) and 48 min (8,100-point k-mesh for the non-self-consistent bands) on 8 vCPUs (Intel Xeon).", "Together these used 9.2 vCPU-hours."]}}